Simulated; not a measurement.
{"formula": "Mn5Si3O12", "space_group": "I4_1/a", "property": "orbital make-up of the electronic states", "method": {"name": "r²SCAN+U (U = 1.7 eV on Mn), with Löwdin's projections of the states", "program": "our DFT code", "known_error": "In our tests on eleven compounds of Cr to Ni, VASP's U, which acts on other orbitals than our DFT code's, gave the d states 1 to 9 points more of the valence edge, in one made the lowest empty state another band's, and moved the d states' centre up by up to 0.4 eV and the anion's p down by up to 0.6 in the five where those were compared, while another choice of orbitals often changes a share by 10 to 60% of itself."}, "notes": ["Our DFT code projects the states on free atoms' orbitals, made orthogonal by Löwdin's method, and our own script averages over energy, so counts and shares are approximate.", "A shell's centre is the mean energy of the middle 80% of its filled states, over all its element's atoms, and its marks are the means around their 10% and 90% points. Its count includes its share of the bonds, so a formally empty shell has one too.", "What a shell has below the lowest energy that is counted, as in the 2s bands of N, O and F, is left out, so its count can be short.", "Energies are from the valence-band top, and states are counted down to −12 eV. A shell may have gaps between its marks, so its centre is a mean and needn't be a level. Weight in a distant band can pull a mark far out, and the centre too.", "The U lowers the filled states of the shell that it acts on and raises the empty ones, so these figures depend on its size.", "The shares of the highest filled and the lowest empty state are means over any states that are degenerate with them. Those within 0.3 eV can differ, since a flatter band nearby can outweigh that state.", "The rest of the states lies in shells that aren't named, such as most elements' outer s, or in no orbital, as between the atoms. Most metals' empty p shells aren't projected on, so their neighbours' counts and shares take in part of that weight.", "The remaining notes are on the crystal's structure and ground state.", "The measured crystal that matches it was made under high pressure, and may be only metastable at normal pressure.", "In our tests on oxides of divalent Mn or Ni, the gap in r²SCAN with a U was mostly too narrow, by up to 1.8 eV.", "r²SCAN+U can choose the wrong magnetic order, or give one to a crystal that really has none.", "With a U, an order of the d orbitals can distort a crystal far more than it really does."], "caution": "The crystal's structure or ground state is in some doubt; see the notes after the results.", "structure": {"origin_choice": 2, "cell": {"a": 11.811, "c": 11.895}, "sites": [["Mn", "8c", 0, 0, 0], ["Mn", "8d", 0, 0, 0.5], ["Mn", "8e", 0, 0.25, 0.3722], ["Mn", "16f", 0.126, 0.0019, 0.7512], ["Si", "4a", 0, 0.25, 0.125], ["Si", "4b", 0, 0.25, 0.625], ["Si", "16f", 0.1244, 0.4956, 0.7598], ["O", "16f", 0.035, 0.0495, 0.33], ["O", "16f", 0.0362, 0.4421, 0.8535], ["O", "16f", 0.0466, 0.153, 0.0385], ["O", "16f", 0.0532, 0.3426, 0.5354], ["O", "16f", 0.1485, 0.0409, 0.5444], ["O", "16f", 0.1677, 0.4676, 0.0624]], "relaxed_in": "r²SCAN+U (U = 1.7 eV on Mn)", "starting_structure": "a measured one from the Crystallography Open Database"}, "values": {"filled_shells": {"Mn 3d": {"electrons_per_atom": 5.0, "centre_eV": -3.1, "lower_mark_eV": -5.9, "upper_mark_eV": -1.0}, "Si 3p": {"electrons_per_atom": 0.9, "centre_eV": -5.63, "lower_mark_eV": -7.0, "upper_mark_eV": -2.7}, "O 2p": {"electrons_per_atom": 5.2, "centre_eV": -4.13, "lower_mark_eV": -6.9, "upper_mark_eV": -1.6}}, "shares_within_0.3_eV_of_the_valence_band_top_percent": {"O 2p": 55, "Mn 3d": 41, "Si 3p": 1, "the rest": 3}, "shares_within_0.3_eV_of_the_conduction_band_bottom_percent": {"Mn 3d": 56, "O 2p": 35, "Si 3p": 2, "the rest": 7}, "shares_of_the_highest_filled_state_percent": {"O 2p": 57, "Mn 3d": 40, "the rest": 3}, "shares_of_the_lowest_empty_state_percent": {"Mn 3d": 57, "O 2p": 32, "Si 3p": 1, "the rest": 9}, "other_spins_edge_below_the_valence_band_top_eV": 1.61, "other_spins_edge_above_the_conduction_band_bottom_eV": 1.83, "top_and_bottom_have_opposite_spins": false}, "ground_state": {"method": "r²SCAN+U", "program": "our DFT code", "energy_above_hull_meV_per_atom": 40, "magnetic_order": "ferromagnetic", "kind_of_order_is_decided_in_this_method": false}, "notes_on_the_results": {"notes": ["The remaining notes are on the crystal's structure and ground state.", "The crystal's relaxation began in space group Ia-3d with 80 atoms in the primitive cell, and didn't keep that symmetry.", "The magnetic order is undecided, since the lowest states are too close to rank with confidence.", "The gap depends on the order: in r²SCAN+U and on the same k-points, another state, with opposed spins and no net moment, has a gap that is 0.17 eV wider.", "The electrons with a U may settle in several states, and this is the lowest that a search found in this cell."]}, "run_times": {"this_property": ["Our DFT code, r²SCAN+U single point with density of states (80 atoms, 3×3×3 k-mesh, 7×7×7 k-mesh for the density of states, spin-polarised): 12 min on 16 vCPUs (Intel Xeon)."]}}